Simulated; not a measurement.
{"formula": "AgBi2IrO8", "space_group": "Cmmm", "property": "band gap", "method": {"name": "HSE06, without phonons or spin–orbit coupling", "program": "dft", "known_error": "In our tests HSE06 left no gap in two magnets that are measured to have one of about 1 eV or more."}, "notes": ["The calculation keeps the crystal's symmetry, so it could miss a gap that needs orbitals or charges to order, or atoms to pair.", "Spin–orbit coupling, which is left out, can open a gap in a partly filled 4d or 5d shell.", "An atomic sphere holds only a third to three quarters of a 4d or 5d ion's spin.", "The remaining notes are on the crystal's structure and ground state.", "Without a U, r²SCAN can turn an insulating oxide or halide with moments into a metal.", "The magnetic orders were compared without spin–orbit coupling, which is strong on Ir, and can change which is lowest.", "r²SCAN can give a metal moments that are too large, or that the real one lacks, and can choose the wrong order."], "structure": {"cell": {"a": 6.686, "b": 6.83, "c": 6.978}, "sites": [["Ag", "2a", 0, 0, 0], ["Bi", "4l", 0, 0.5, 0.251], ["Ir", "2d", 0, 0, 0.5], ["O", "4g", 0.3037, 0, 0], ["O", "4h", 0.2876, 0, 0.5], ["O", "8n", 0, 0.182, 0.2853]], "relaxed_in": "r²SCAN", "starting_structure": "a calculated one from the Alexandria database"}, "values": {"band_gap_eV": 0.0, "sizes_of_the_largest_moments_within_atomic_spheres_μB": {"Ir": 0.84, "O": 0.13}}, "ground_state": {"method": "r²SCAN", "program": "dft", "energy_above_hull_meV_per_atom": 66, "band_gap_eV": 0.0, "band_gap_with_spin_orbit_eV": 0.0, "magnetic_order": "antiferromagnetic"}, "notes_on_the_results": {"notes": ["The remaining notes are on the crystal's structure and ground state.", "The crystal's relaxation began in space group P2/m with 12 atoms in the primitive cell, and ended within 0.03 Å of the higher symmetry of space group Cmmm."]}, "run_times": {"this_property": ["HSE06 single point with band energies (24 atoms, 48 k-points, bands at 8 k-points, spin-polarised): 15 min on 16 vCPUs (AMD EPYC).", "HSE06 single point with band energies (24 atoms, 48 k-points, bands at 8 k-points, spin-polarised): 16 min on 32 vCPUs (AMD EPYC).", "PBEsol+U single point, 4 runs (24 atoms, 12 k-points, spin-polarised): 11 to 15 s each on 4 vCPUs (AMD EPYC), summing to 53 s.", "PBEsol+U search for the lowest filling of the orbitals (24 atoms, 12 k-points, spin-polarised, light settings): 14 s on 4 vCPUs (AMD EPYC).", "PBEsol+U single point (24 atoms, 12 k-points, spin-polarised): 12 s on 4 vCPUs (AMD EPYC).", "Together these used 12 vCPU-hours."]}}